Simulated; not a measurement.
{"formula": "Y3CuSe2", "space_group": "C2/m", "property": "plasma frequency and Fermi velocity", "method": {"name": "r²SCAN", "program": "The DFT code and BoltzTraP2 26.3.1", "known_error": "In our tests on 28 metals, its plasma frequencies missed the measured ones by 13% in the median and were mostly too high, most of all in the magnets Fe and FeSn, at 1.7 and 2.6 times the measured."}, "notes": ["BoltzTraP2 interpolated the bands from 1642 irreducible k-points. The sums over the Fermi surface are at 300 K, without spin–orbit coupling. The plasma frequency is Drude's, unscreened. All electrons are taken to have one mean free path λ, which isn't calculated. Correlations that make electrons heavier are left out."], "values": {"plasma_frequency_eV": 2.19, "rms_fermi_velocity_1e5_m_per_s": 2.68, "resistivity_times_mean_free_path_1e-16_ohm_m2": 29.7, "lowest_plasma_frequency_eV": 1.87, "highest_plasma_frequency_eV": 2.34, "resistivity_times_mean_free_path_along_best_axis_1e-16_ohm_m2": 26.1, "resistivity_times_mean_free_path_along_worst_axis_1e-16_ohm_m2": 40.5}, "structure": {"cell": {"a": 6.933, "b": 12.089, "c": 7.224, "beta": 108.91}, "sites": [["Y", "4i", 0.2602, 0, 0.759], ["Y", "8j", 0.2491, 0.3299, 0.7588], ["Cu", "4g", 0, 0.332, 0], ["Se", "2a", 0, 0, 0], ["Se", "2d", 0, 0.5, 0.5], ["Se", "4h", 0, 0.1617, 0.5]], "relaxed_in": "r²SCAN", "starting_structure": "a calculated one from the Alexandria database"}, "ground_state": {"method": "r²SCAN", "program": "dft", "energy_above_hull_meV_per_atom": 51, "magnetic_order": "none"}, "notes_on_the_results": {"notes": ["The plasma frequency is 2.34 eV along b, 2.31 at 9° from the normal to the bc plane and 1.87 at 9° from c, with a root mean square of 2.19. On their own k-mesh, these sums have 0.61 states per eV and atom at the Fermi level.", "The resistivity times λ is 26.1 × 10⁻¹⁶ Ω m² at 9° from a, 26.3 along b and 40.5 at 9° from the normal to the ab plane, with a harmonic mean of 29.7."]}, "run_times": {"this_property": ["r²SCAN single point with band energies, 8 runs (12 atoms, 180 k-points): from 13 s (bands at 88 k-points) to 46 s (bands at 821 k-points) on 16 vCPUs (AMD EPYC), summing to 4.0 min.", "BoltzTraP2, band interpolation and Boltzmann transport, 4 runs (12 atoms, 6 bands): from 3 s (88 irreducible k-points) to 13 s (1,642 irreducible k-points) on 4 vCPUs (AMD EPYC), summing to 24 s.", "Together these used 65 vCPU-minutes."]}}